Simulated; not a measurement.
{"formula": "Ti3CSbN", "space_group": "P-3m1", "property": "Bader charges", "method": {"name": "r²SCAN, with Bader's analysis of the density", "program": "our DFT code", "known_error": "In our tests on over 100 crystals, our DFT code's and VASP's mean charges of an element differed by 0.01 e in the median, and by about 0.3 e at most, in perchlorates, where our DFT code's match a calculation with all the electrons."}, "notes": ["Sites are numbered by element in the order of the structure's list, and are given only where an element's atoms differ by 0.05 e or more.", "A Bader charge is not an oxidation state: in a salt it's usually smaller, and in an alloy it also counts how the atoms share the space.", "Our own script averages the atoms' charges, and gives any maximum of the density on a bond between two like atoms of a non-metal or metalloid to those atoms.", "Electrons between the atoms, as in an electride, count as an atom's unless the density has a maximum there.", "The values leave out spin–orbit coupling."], "values": {"mean_charges_e": {"Ti": 1.59, "C": -1.97, "Sb": -0.91, "N": -1.89}, "charges_of_unlike_sites_e": {"Ti1": 1.69, "Ti2": 1.74, "Ti3": 1.52, "Ti4": 1.54}, "mean_basin_volumes_Å3": {"Ti": 9.1, "C": 13.4, "Sb": 25.2, "N": 12.1}}, "structure": {"cell": {"a": 3.168, "c": 17.949}, "sites": [["Ti", "1a", 0, 0, 0], ["Ti", "1b", 0, 0, 0.5], ["Ti", "2d", "1/3", "2/3", 0.1227], ["Ti", "2d", "1/3", "2/3", 0.3714], ["C", "2d", "1/3", "2/3", 0.571], ["Sb", "2c", 0, 0, 0.2461], ["N", "2d", "1/3", "2/3", 0.9324]], "relaxed_in": "r²SCAN", "starting_structure": "a calculated one from the Open Quantum Materials Database"}, "ground_state": {"method": "r²SCAN", "program": "our DFT code", "energy_above_hull_meV_per_atom": 93, "magnetic_order": "none"}, "run_times": {"this_property": ["Our DFT code, r²SCAN single point with Bader charges (12 atoms, 729 k-points): 28 s on 4 vCPUs (AMD EPYC)."]}}